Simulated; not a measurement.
{"material": "amorphous SiO₂/largely crystalline HfO₂ with an oxide layer of 75% Ga and 25% Eu", "family": "dipole layers between amorphous silica and largely crystalline hafnia", "design": {"dopant": "Eu", "codopant": "Ga", "share": 75}, "added_cations_1e14_per_cm2": {"Eu": 1.81, "Ga": 5.44}, "method": "Learned potentials made this structure. NEP89 quenched the two films, and PET-MAD relaxed them, and then, with every mass set to 25 u, melted the middle of the stack at 5000 K, held it at 3200 K for 4.5 ps, cooled it to 1400 K in 9 ps and then to 100 K, and relaxed it. r²SCAN in VASP at 420 eV (PAW, Γ point, dipole correction) then relaxed it for up to 12 steps, towards 0.12 eV/Å. Atoms tagged 0 stayed where the potentials put them, and those tagged 2 moved as one body. A threshold shift is the vacuum step of a blank, which is the same stack with a layer of HfO₂, less this stack's. The learned potential is poor for open 4f shells, so it melted Y in place of Eu, and only the DFT relaxation tells the two apart. There Eu is trivalent, with its 4f electrons held in the core, so their levels are left out of the gap. Our DFT code has no PAW file of Eu, Gd or Yb with 4f in the core, so VASP calculated these cells. The undoped ones are our DFT code's.", "check_against_measurements": "This method missed its check: for six elements, differences between mean shifts were 0.32 V off, where 0.25 was allowed and predicting no change gives 0.44. That supports a large change's direction, and not its size. The other quantities are unchecked. No measured shift was compared for Eu. No measured shift was compared for Ga.", "limits": "There is no silicon channel, gate metal or fixed charge, and the layer was put at the interface by hand. The potentials have no explicit long-range electrostatics. PET-MAD's energies favour large dipoles more than r²SCAN's do, so it probably exaggerates differences between layers. The slab's free faces can set its gap. The melt's height is fixed by an assumed volume for each oxide, which the added thickness mostly repeats.", "note": "This is one small glass. Its step scatters from glass to glass by 0.6 to 1.2 V, depending on the layer, so only the mean of many is a prediction. A state's shares are of its weight inside VASP's PAW spheres, and another division would give other shares.", "zero_of_the_shifts": "The blank only adds HfO₂ to HfO₂, which should shift nothing, yet its vacuum step lies 0.26 ± 0.05 V from that of the stack with no layer, for an unknown cause. So the zero of these shifts is unsure by about that much, and those from the blank were mostly more negative than the measured ones. This layer's mean shift is negative from the blank and positive from the stack with no layer, so the calculation doesn't show which way it moves a threshold.", "threshold_shift_of_all_cells_V": {"mean": -0.096, "standard_error": 0.076, "cells": 128, "mean_from_the_stack_with_no_layer": 0.169}, "r2SCAN": {"vacuum_step_hafnia_less_silica_eV": -1.85, "slab_gap_eV": 4.147, "highest_filled_state_shares": {"O": 0.95, "Si": 0.0, "Hf": 0.01, "Ga": 0.01, "Eu": 0.03}, "lowest_empty_state_shares": {"O": 0.18, "Si": 0.0, "Hf": 0.71, "Ga": 0.11, "Eu": 0.0}, "threshold_shift_V": -0.073, "largest_force_left_eV_per_angstrom": 0.114, "dopants": {"Eu": {"effective_coordination_number": 4.81, "oxygen_bond_angstrom": 2.317, "share_of_its_oxygens_on_Si": 0.4, "share_of_its_oxygens_on_Hf": 0.5}, "Ga": {"effective_coordination_number": 4.15, "oxygen_bond_angstrom": 1.884, "share_of_its_oxygens_on_Si": 0.27, "share_of_its_oxygens_on_Hf": 0.77}}, "Si_O_Si_bridges": 43, "oxygens_on_one_Si": 10, "O_O_bonds": 0}, "structure_from_the_learned_potentials": {"cell_angstrom": [10.5, 10.5, 29.0], "elements": "O O O O O Si O Si O O O O Si O Si O Si O Si O O O O Si O Si Si Si O Si O O O Si O Si Si O Si Si O O Si O O Si O Si O O O O O O O Si Si O O O O Si O O O O O O Si O O Si O O O O Hf O Hf Hf Hf Hf O O O O O O O Hf O O O O O O Hf O Hf Hf O O O O O O Hf O O O O Hf O Hf O O O Hf O Hf O O O O Hf O O O O O Hf Hf Hf O O Hf Hf O O Hf O Hf Hf Hf O O O Ga O Eu O O O Ga O Ga O Ga Ga O Ga Eu O O", "tags": "11101000101010011001111111101001000111111101001000110011101000000100001011211122222121222121112122121111212211212121222222112212221211111211211211111111111111111111", "positions_angstrom": [[4.32, 1.725, 10.454], [2.419, 7.716, 10.015], [4.914, 7.715, 10.64], [7.817, 4.798, 8.095], [8.628, 5.24, 12.989], [1.522, 1.25, 6.344], [5.402, 3.393, 7.838], [4.64, 0.647, 6.475], [6.058, 9.712, 12.816], [2.52, 8.545, 5.524], [6.034, 5.587, 11.473], [1.077, 5.396, 6.825], [4.631, 0.405, 9.585], [9.558, 6.74, 8.056], [8.636, 4.002, 6.938], [9.296, 1.256, 9.488], [3.414, 7.542, 11.295], [3.071, 0.876, 6.23], [10.462, 2.067, 8.697], [2.985, 8.515, 12.543], [9.966, 9.729, 14.054], [7.242, 6.672, 9.384], [4.097, 1.029, 13.06], [9.91, 5.536, 11.984], [10.38, 1.534, 11.863], [8.927, 0.004, 14.973], [6.887, 9.658, 11.425], [1.106, 8.886, 6.241], [4.49, 3.583, 12.267], [4.436, 5.568, 5.843], [0.708, 10.421, 5.781], [0.728, 2.954, 9.831], [4.964, 9.688, 5.841], [10.241, 6.297, 6.636], [1.336, 2.779, 5.738], [6.397, 8.883, 14.192], [4.544, 4.929, 11.409], [8.073, 2.592, 11.659], [3.817, 2.131, 11.943], [8.95, 1.36, 11.099], [3.455, 6.033, 11.946], [9.409, 5.514, 10.405], [2.011, 4.146, 6.371], [8.252, 10.48, 11.502], [1.316, 8.785, 7.868], [4.153, 4.334, 8.322], [2.253, 2.452, 11.948], [5.995, 3.208, 6.313], [0.04, 7.7, 5.858], [4.352, 5.691, 7.463], [0.164, 6.815, 12.572], [7.455, 9.763, 15.014], [7.597, 3.036, 6.208], [9.241, 5.176, 5.969], [3.215, 10.088, 9.561], [0.802, 2.808, 11.44], [6.395, 6.988, 10.7], [9.753, 3.099, 7.68], [4.858, 8.891, 14.784], [5.626, 4.54, 5.449], [3.855, 8.33, 7.763], [4.02, 8.399, 6.133], [4.667, 7.1, 5.397], [5.421, 1.825, 5.709], [1.115, 1.322, 7.889], [5.927, 10.195, 10.245], [2.792, 3.655, 7.724], [5.012, 0.698, 8.059], [2.661, 8.774, 8.785], [3.067, 4.83, 5.329], [4.12, 4.605, 9.881], [8.626, 5.834, 9.024], [6.022, 3.03, 16.762], [8.914, 3.041, 17.717], [2.254, 1.981, 23.67], [6.266, 2.854, 13.936], [4.007, 9.372, 19.476], [4.049, 0.133, 17.835], [7.504, 8.378, 23.243], [2.252, 5.792, 22.148], [0.503, 8.38, 23.246], [0.504, 3.128, 23.245], [7.504, 6.905, 21.855], [9.391, 0.027, 19.672], [0.503, 9.63, 21.661], [6.17, 6.74, 16.354], [0.504, 1.657, 21.855], [5.754, 7.233, 23.669], [0.504, 4.38, 21.663], [6.157, 7.018, 18.251], [9.251, 9.672, 23.616], [3.742, 5.348, 17.779], [5.703, 5.744, 19.998], [7.857, 8.283, 18.16], [9.252, 1.981, 23.669], [9.478, 7.309, 15.492], [4.004, 8.378, 23.246], [7.502, 1.656, 21.855], [8.089, 3.162, 13.598], [5.753, 5.792, 22.147], [7.334, 5.296, 18.118], [2.228, 5.348, 19.989], [5.919, 3.228, 19.539], [8.804, 1.602, 14.665], [2.253, 7.232, 23.671], [4.134, 7.803, 17.904], [5.752, 0.543, 22.145], [9.253, 7.231, 23.671], [5.604, 0.465, 20.015], [3.804, 4.54, 15.271], [4.001, 4.378, 21.664], [0.795, 9.478, 19.561], [7.503, 9.629, 21.659], [2.167, 6.853, 17.977], [4.001, 9.628, 21.662], [1.138, 10.443, 17.84], [2.251, 9.673, 23.619], [2.252, 0.543, 22.146], [0.503, 6.906, 21.856], [9.253, 0.544, 22.144], [5.753, 1.982, 23.67], [5.752, 4.424, 23.621], [3.508, 2.865, 18.451], [9.169, 5.213, 20.029], [7.503, 3.128, 23.246], [4.003, 1.656, 21.856], [2.335, 8.136, 19.627], [4.003, 6.905, 21.859], [7.501, 4.379, 21.662], [2.25, 4.423, 23.622], [5.432, 1.689, 18.253], [9.253, 5.792, 22.146], [7.388, 9.879, 19.408], [2.325, 9.93, 14.879], [7.116, 0.69, 17.986], [2.665, 3.738, 16.806], [4.14, 4.423, 19.564], [9.253, 4.422, 23.619], [2.351, 0.148, 20.107], [10.109, 1.5, 17.786], [5.754, 9.674, 23.618], [0.398, 4.372, 19.488], [2.514, 0.531, 16.494], [4.003, 3.128, 23.247], [0.462, 2.473, 19.298], [6.816, 7.35, 13.936], [1.161, 4.937, 17.654], [7.615, 3.98, 16.874], [0.3, 4.166, 12.154], [0.808, 8.124, 14.176], [1.197, 2.182, 16.592], [8.06, 4.58, 15.239], [2.139, 7.194, 16.009], [3.711, 9.863, 13.616], [0.252, 7.904, 18.204], [5.025, 3.124, 15.152], [9.413, 10.251, 16.566], [7.355, 4.502, 19.77], [9.347, 8.321, 17.039], [3.703, 2.039, 15.897], [8.19, 6.317, 14.568], [4.283, 6.778, 15.536], [5.86, 8.512, 19.666], [7.348, 8.116, 11.352]]}, "structure_after_r2SCAN": {"cell_angstrom": [10.5, 10.5, 29.0], "elements": "O O O O O Si O Si O O O O Si O Si O Si O Si O O O O Si O Si Si Si O Si O O O Si O Si Si O Si Si O O Si O O Si O Si O O O O O O O Si Si O O O O Si O O O O O O Si O O Si O O O O Hf O Hf Hf Hf Hf O O O O O O O Hf O O O O O O Hf O Hf Hf O O O O O O Hf O O O O Hf O Hf O O O Hf O Hf O O O O Hf O O O O O Hf Hf Hf O O Hf Hf O O Hf O Hf Hf Hf O O O Ga O Eu O O O Ga O Ga O Ga Ga O Ga Eu O O", "tags": "11101000101010011001111111101001000111111101001000110011101000000100001011211122222121222121112122121111212211212121222222112212221211111211211211111111111111111111", "positions_angstrom": [[4.31, 1.704, 10.463], [2.423, 7.694, 10.002], [4.91, 7.669, 10.6], [7.817, 4.798, 8.095], [8.514, 5.253, 12.991], [1.522, 1.25, 6.344], [5.402, 3.393, 7.838], [4.64, 0.647, 6.475], [6.073, 9.766, 12.786], [2.52, 8.545, 5.524], [6.047, 5.55, 11.436], [1.077, 5.396, 6.825], [4.624, 0.395, 9.577], [9.558, 6.74, 8.056], [8.636, 4.002, 6.938], [9.322, 1.192, 9.441], [3.424, 7.497, 11.271], [3.071, 0.876, 6.23], [10.462, 2.067, 8.697], [3.041, 8.472, 12.525], [9.986, 9.638, 13.931], [7.261, 6.698, 9.37], [4.032, 1.029, 13.058], [9.808, 5.445, 11.992], [10.475, 1.362, 11.783], [9.02, -0.072, 14.913], [6.887, 9.629, 11.387], [1.106, 8.886, 6.241], [4.543, 3.553, 12.273], [4.436, 5.568, 5.843], [0.708, 10.421, 5.781], [0.688, 2.965, 9.853], [4.964, 9.688, 5.841], [10.241, 6.297, 6.636], [1.336, 2.779, 5.738], [6.415, 8.924, 14.148], [4.563, 4.891, 11.401], [8.187, 2.504, 11.634], [3.802, 2.14, 11.938], [9.012, 1.254, 11.054], [3.485, 5.999, 11.957], [9.368, 5.433, 10.401], [2.011, 4.146, 6.371], [8.284, 10.388, 11.432], [1.316, 8.785, 7.868], [4.153, 4.334, 8.322], [2.26, 2.579, 11.943], [5.995, 3.208, 6.313], [0.04, 7.7, 5.858], [4.352, 5.691, 7.463], [0.229, 6.653, 12.463], [7.515, 9.752, 14.968], [7.597, 3.036, 6.208], [9.241, 5.176, 5.969], [3.202, 10.089, 9.562], [0.766, 2.746, 11.453], [6.392, 6.96, 10.68], [9.753, 3.099, 7.68], [4.903, 8.95, 14.8], [5.626, 4.54, 5.449], [3.855, 8.33, 7.763], [4.02, 8.399, 6.133], [4.667, 7.1, 5.397], [5.421, 1.825, 5.709], [1.115, 1.322, 7.889], [5.913, 10.155, 10.219], [2.792, 3.655, 7.724], [5.012, 0.698, 8.059], [2.661, 8.774, 8.785], [3.067, 4.83, 5.329], [4.103, 4.576, 9.885], [8.626, 5.834, 9.024], [6.223, 2.703, 16.683], [9.089, 2.85, 17.819], [2.419, 1.607, 23.591], [6.449, 2.795, 13.854], [4.189, 9.079, 19.395], [4.216, -0.136, 17.784], [7.668, 8.004, 23.164], [2.417, 5.418, 22.069], [0.668, 8.006, 23.167], [0.669, 2.754, 23.166], [7.669, 6.531, 21.776], [9.544, -0.309, 19.679], [0.668, 9.256, 21.582], [6.5, 6.429, 16.22], [0.669, 1.283, 21.776], [5.919, 6.86, 23.59], [0.669, 4.006, 21.584], [6.321, 6.726, 18.173], [9.416, 9.298, 23.538], [3.891, 5.082, 17.752], [5.845, 5.444, 19.926], [7.995, 8.032, 18.092], [9.417, 1.607, 23.59], [9.48, 7.2, 15.418], [4.169, 8.004, 23.167], [7.667, 1.282, 21.776], [8.274, 3.124, 13.548], [5.918, 5.418, 22.068], [7.446, 5.008, 18.06], [2.396, 5.004, 19.949], [6.079, 2.917, 19.463], [8.948, 1.541, 14.663], [2.418, 6.858, 23.592], [4.385, 7.506, 17.731], [5.917, 0.169, 22.066], [9.418, 6.858, 23.592], [5.754, 0.136, 19.947], [3.981, 4.332, 15.237], [4.166, 4.004, 21.585], [0.956, 9.189, 19.482], [7.668, 9.255, 21.58], [2.341, 6.591, 17.839], [4.166, 9.254, 21.583], [1.263, 10.238, 17.809], [2.416, 9.299, 23.54], [2.417, 0.169, 22.067], [0.668, 6.532, 21.777], [9.418, 0.17, 22.065], [5.918, 1.608, 23.591], [5.917, 4.05, 23.542], [3.687, 2.594, 18.359], [9.342, 4.917, 19.972], [7.668, 2.754, 23.167], [4.168, 1.282, 21.777], [2.529, 7.856, 19.456], [4.168, 6.531, 21.78], [7.666, 4.005, 21.583], [2.415, 4.049, 23.543], [5.619, 1.399, 18.185], [9.418, 5.419, 22.068], [7.55, 9.579, 19.369], [2.342, 9.811, 14.885], [7.324, 0.437, 17.986], [2.848, 3.52, 16.739], [4.296, 4.126, 19.5], [9.418, 4.048, 23.54], [2.533, -0.188, 20.038], [10.29, 1.29, 17.721], [5.918, 9.3, 23.54], [0.567, 4.075, 19.417], [2.662, 0.342, 16.499], [4.168, 2.754, 23.168], [0.67, 2.186, 19.245], [6.711, 7.35, 13.92], [1.341, 4.703, 17.596], [7.804, 3.687, 16.819], [0.059, 3.975, 12.257], [0.816, 7.97, 14.098], [1.354, 1.98, 16.562], [8.31, 4.407, 15.249], [2.318, 6.981, 15.918], [3.709, 9.839, 13.604], [0.409, 7.68, 18.104], [5.188, 2.891, 15.081], [9.553, 10.098, 16.488], [7.55, 4.152, 19.68], [9.486, 8.167, 16.98], [3.862, 1.812, 15.846], [7.994, 6.229, 14.761], [4.503, 6.657, 15.357], [6.02, 8.196, 19.588], [7.314, 8.076, 11.386]]}, "run_times": ["melt and quench of 2 cells with the learned potential PET-MAD, 64 runs (164 atoms): 3,142 to 5,667 s each on 4 vCPUs (AMD EPYC).", "r²SCAN relaxation in VASP, 128 runs (164 atoms): 1,102 to 7,473 s each on 16 vCPUs (AMD EPYC, Intel Xeon).", "HSE06 single point in VASP, 4 runs (164 atoms): 1,458 to 1,995 s each on 16 vCPUs (AMD EPYC, Intel Xeon)."]}